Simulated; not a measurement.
{"formula": "SrAgAuGa2", "space_group": "Imm2", "property": "relaxed structure and formation energy", "method": {"name": "r²SCAN", "program": "dft", "known_error": "On alloys and other crystals with few anions or none in our tests, it missed measured formation enthalpies by 0.05 eV per atom and volumes by 1.5% on average. Its competing phases and elements may have used any of our builds. Put on one zero, their energies agreed within 0.13 meV per atom in nine of ten, but about one magnetic run in fifty ended in another state."}, "notes": ["A learned potential took the relaxation's first steps, and DFT finished it. No distortion of lower symmetry was looked for, except any that an order of spins or orbitals brings, so the crystal may be unstable against one.", "The values with spin–orbit coupling rest on a further run, with no atom moved. All the others leave it out.", "The hull is built from a list of measured and predicted phases of these elements, in the same method. Most of those were relaxed by a learned potential and then loosely by DFT, which in a few left the potential's cell as it was.", "In our tests the cohesive energies of 22 transition metals missed by 0.4 eV per atom on average, and a compound carries its elements' errors in proportion.", "The states at the Fermi level are averaged over about 0.1 eV.", "A label such as Ga1 counts that element's sites, in the structure's order.", "The formation energy is relative to fcc Sr (ferromagnetic in r²SCAN, unlike the real metal; the moments lower that metal by about 8 meV per Sr atom), fcc Ag, fcc Au and α-Ga.", "Our list of phases has no other structure of this formula, so none was compared."], "structure": {"cell": {"a": 4.448, "b": 4.531, "c": 10.824}, "sites": [["Sr", "2a", 0, 0, 0], ["Ag", "2b", 0, 0.5, 0.2614], ["Au", "2a", 0, 0, 0.6078], ["Ga", "2a", 0, 0, 0.3731], ["Ga", "2b", 0, 0.5, 0.7435]], "relaxed_in": "r²SCAN", "before_relaxation": {"source": "a calculated one from the Alexandria database", "space_group": "Imm2", "cell": {"a": 4.474, "b": 4.517, "c": 11.134}, "sites": [["Sr", "2a", 0, 0, 0], ["Ag", "2b", 0, 0.5, 0.2616], ["Au", "2a", 0, 0, 0.6067], ["Ga", "2a", 0, 0, 0.3765], ["Ga", "2b", 0, 0.5, 0.743]]}}, "values": {"formation_energy_eV_per_atom": -0.487, "energy_above_hull_meV_per_atom": 27, "cohesive_energy_eV_per_atom": 3.24, "band_gap_eV": 0.0, "states_at_fermi_level_per_eV_per_atom": 0.33, "unenhanced_sommerfeld_coefficient_mJ_per_K2_per_mol_of_atoms": 0.77, "density_g_per_cm3": 8.1, "volume_Å3_per_atom": 21.81, "magnetic_order": "none", "formation_energy_with_spin_orbit_eV_per_atom": -0.493, "band_gap_with_spin_orbit_eV": 0.0, "states_at_fermi_level_with_spin_orbit_per_eV_per_atom": 0.33, "dimensions_of_bonding": 3, "is_polar": true, "nearest_neighbours_Å": {"Au–Ga": 2.54, "Ag–Ga": 2.57, "Ga–Ga": 2.63, "Sr–Au": 3.38}, "neighbours": {"Sr": "4 Au at 3.38 Å, 4 Ag (2 at 3.41 and 2 at 3.62 Å) and 8 Ga (2 at 3.45, 4 at 3.46 and 2 at 3.58 Å)", "Ag": "6 Ga (2 at 2.57 and 4 at 3.18 Å), 2 Au at 2.78 Å and 4 Sr (2 at 3.41 and 2 at 3.62 Å) [distorted cuboctahedron]", "Au": "3 Ga (1 at 2.54 and 2 at 2.70 Å), 2 Ag at 2.78 Å and 4 Sr at 3.38 Å", "Ga1": "1 Au at 2.54 Å, 2 Ag at 2.57 Å, 2 Ga at 2.63 Å and 4 Sr at 3.46 Å", "Ga2": "2 Ga at 2.63 Å, 2 Au at 2.70 Å, 4 Ag at 3.18 Å and 4 Sr (2 at 3.45 and 2 at 3.58 Å) [distorted cuboctahedron]"}, "lowest_mixture_of_other_formulas": [{"formula": "SrAuGa3", "space_group": "Cmcm", "share_of_atoms": 0.5, "formation_energy_eV_per_atom": -0.593, "structure_is_by_analogy": true}, {"formula": "SrAuGa", "space_group": "Imm2", "share_of_atoms": 0.3, "formation_energy_eV_per_atom": -0.726, "structure_is_from": "OQMD"}, {"formula": "Ag", "share_of_atoms": 0.2}], "energy_above_that_mixture_meV_per_atom": 27}, "notes_on_the_results": {"notes": ["No lower state came from starting with parallel spins."]}, "run_times": {"relaxation_and_ground_state": ["The learned potential PET-MAD, first guess at the structure, which DFT may not use (5 atoms): 12 s on 4 vCPUs (Intel Xeon).", "r²SCAN single point, 5 runs (5 atoms): from 9 s (288 k-points, light settings) to 22 s (864 k-points) on 4 vCPUs (AMD EPYC), summing to 71 s.", "r²SCAN relaxation (5 atoms, 432 k-points, 5 steps): 23 s on 4 vCPUs (AMD EPYC).", "r²SCAN single point with band energies (5 atoms, 432 k-points, bands at 327 k-points): 36 s on 4 vCPUs (AMD EPYC).", "r²SCAN single point with density of states (5 atoms, 243 k-points, 1,944-point k-mesh for the density of states): 20 s on 4 vCPUs (AMD EPYC).", "r²SCAN+SOC single point with density of states (5 atoms, 243 k-points, 1,944-point k-mesh for the density of states): 31 s on 16 vCPUs (AMD EPYC).", "Together these used 19 vCPU-minutes."]}}